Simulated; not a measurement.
{"material": "amorphous TeO₂", "defect": "electrons trapped by the film itself, singly and as a closed-shell pair", "method": "These results are calculated by density functional theory, in the hybrid HSE06 unless a key names another functional. The film is modelled by 6 periodic cells, with no surface, which were chosen from 8 for a low energy and a wide gap. First the learned potential PET-MAD-S 1.6 quenched them from the melt at about 50 K/ps, with springs to keep hot anions from pairing. r²SCAN then aged each by keeping whichever of over 100 local disturbances lowered it, and r²SCAN+rVV10 relaxed it to zero stress. Plain r²SCAN then relaxed its atoms once more. Each site is one cell, with the deepest trap that was found in it at each charge. A pair can lie elsewhere than a single carrier, or switch several bonds, so U needn't be one trap's. Our plane-wave PAW DFT code relaxed each charge at fixed volume and spin, first in r²SCAN (500 eV) from distorted starts and from the neighbouring charges' structures, and then in HSE06 (450 eV) from the best of those, at Γ. Spin–orbit coupling and zero-point motion are left out. Charged cells have Kumagai and Oba's correction, and vertical levels that of Gake et al., both in our own code, with the film's dielectric constants from perturbation theory in r²SCAN, at Γ in one to three of its cells.", "known_error": "In our tests, mostly on vacancies, H and main-group guests in oxides and nitrides, a site's thermodynamic level in HSE06 moved by 0.05 eV in VASP at the same structures (root mean square), by 0.2 in a cell four times as large, and by 0.2 with 60% more starts, which moved a mean of six sites by 0.1. Most hardly moved, and a few by 1 eV or more. Those starts moved HSE06's vertical levels by 0.4 eV, and formation energies in both HSE06 and r²SCAN by 0.2, apart from two sites in Si₃N₄. Where we compared them, HSE06's gaps of such cells lay from about 1.5 eV under measured ones (SiO₂ and AlN) to about 1 over (Nb₂O₅), so whether a level near an edge is in a real film's gap isn't settled.", "check_against_measurements": "In HSE06, eleven vertical levels in amorphous oxides were 0.9 eV from measured absorption, photoemission and detrapping energies (root mean square), which misses our bar of 0.6, though an absorption also has the attraction that these leave out. The error in a change was 1.2 eV, against 2.1 for predicting none. HSE06's thermodynamic levels in two silicate glasses failed against redox potentials in melts: under 80% of pairs were in order, and changes were worse than predicting none. A melt compensates each charge and these cells don't, and the errors follow the defect's charge, by about 1 eV for each unit.", "definitions": "A level is the Fermi level at which two relaxed charges are equal in energy, whatever barrier lies between them. A vertical level keeps the atoms of its first charge, and has no attraction between electron and hole. Each method's edges are its own highest filled and lowest empty levels of the same cell with nothing added. They can be tail states, and they and the film's own traps can lie on the miscoordinated atoms that a fast quench leaves. U is the level at which a charge gains an electron less that at which it loses one. A carrier counts as spread if under about half of it lies in a sphere of 15 atoms' volume. So small a cell can't hold a shallow, hydrogen-like state. A state with no unpaired electron is spin-restricted. Each method has its own state of each charge, which is the lowest that it found, except that one with a spread carrier has to be 0.7 eV lower to count. Charges that weren't tried can be lower, as the film itself can trap further carriers. A bond is any contact within 0.45 Å of the covalent radii's sum that no third atom bridges at over 80°. An atom's spin or share is that in its Voronoi cell.", "charges_tried": ["0", "−1", "−2"], "site": "1 of 6", "the_host_cells_atoms_by_number_of_bonds_in_r2scan": {"O": {"1": 5, "2": 60, "3": 3}, "Te": {"3": 7, "4": 22, "5": 5}}, "structure_before_relaxing_made_from_the_r2scan_host": {"lattice_angstrom": [[11.894, 0.206, -0.217], [0.2, 11.79, -0.19], [-0.205, -0.193, 11.288]], "positions_angstrom": {"O1": [2.21, 4.46, 8.85], "O2": [6.53, 3.97, 1.9], "O3": [2.12, 2.69, 11.15], "O4": [11.1, 4.99, 8.81], "O5": [1.44, 1.17, 5.72], "O6": [6.13, 6.05, 4.78], "O7": [7.76, 10.68, 8.8], "O8": [3.47, 2.15, 4.01], "O9": [0.58, 11.64, 7.72], "O10": [4.04, 11.65, 2.13], "O11": [8.65, 6.11, 3.17], "O12": [6.96, 3.27, 10.67], "O13": [4.02, 6.39, 2.99], "O14": [11.91, 0.46, 3.12], "O15": [9.44, 11.64, 6.74], "O16": [11.29, 5.14, 3.7], "O17": [0.77, 2.65, 7.85], "O18": [10.37, 1.85, 8.34], "O19": [0.16, 1.11, 0.31], "O20": [1.53, 3.84, 5.08], "O21": [10.09, 8.66, 6.51], "O22": [5.46, 8.02, -0.39], "O23": [8.98, 9.39, 4.26], "O24": [7.73, 1.47, 8.66], "O25": [0.63, 7.56, 5.93], "O26": [10.71, 2.7, 3.74], "O27": [9.39, 2.39, 10.83], "O28": [6.33, 3.64, 8.11], "O29": [0.35, 8.3, 0.06], "O30": [11.64, 10.17, 4.73], "O31": [12.02, 7.44, 8.4], "O32": [8.0, 5.2, 6.69], "O33": [4.45, 2.4, 1.49], "O34": [3.13, 10.97, 8.52], "O35": [6.31, 9.31, 4.56], "O36": [0.74, 5.66, 11.02], "O37": [1.7, 5.24, 2.71], "O38": [11.4, 3.94, 1.26], "O39": [2.45, 9.65, 5.96], "O40": [6.12, 10.71, 0.48], "O41": [1.03, 10.29, 10.0], "O42": [5.08, 10.09, 6.92], "O43": [4.25, 8.02, 4.93], "O44": [8.81, 5.07, 0.49], "O45": [7.54, 7.85, 6.52], "O46": [4.6, 9.09, 2.47], "O47": [10.01, 6.34, 5.62], "O48": [10.79, 3.91, 6.27], "O49": [5.95, 3.59, 5.44], "O50": [4.11, 0.69, 6.38], "O51": [7.52, 6.53, 9.45], "O52": [8.77, 10.65, 0.3], "O53": [3.41, 1.8, 8.74], "O54": [6.19, 1.81, 3.61], "O55": [4.81, 6.1, 9.04], "O56": [1.64, 10.48, 1.33], "O57": [2.61, 7.63, 10.27], "O58": [3.59, 5.32, 0.14], "O59": [3.02, 0.16, 11.17], "O60": [1.59, 7.94, 3.24], "O61": [7.55, 11.6, 4.53], "O62": [8.55, 2.24, 5.02], "O63": [9.66, 8.86, 9.7], "O64": [9.25, 0.77, 2.26], "O65": [7.17, 1.32, 0.73], "O66": [2.77, 7.43, 7.61], "O67": [7.71, 7.5, 0.85], "O68": [11.44, 9.77, 2.12], "Te69": [6.1, 5.13, 6.54], "Te70": [9.26, 6.58, 1.53], "Te71": [10.16, 0.87, 3.9], "Te72": [7.91, 9.32, 10.11], "Te73": [1.35, 8.66, 7.29], "Te74": [10.76, 8.46, 4.71], "Te75": [4.12, 7.83, 9.1], "Te76": [2.84, 1.34, 1.45], "Te77": [12.37, 4.76, 7.45], "Te78": [7.64, 11.56, 1.57], "Te79": [4.21, 9.98, 5.25], "Te80": [1.49, 0.18, 9.62], "Te81": [2.44, 6.72, 0.54], "Te82": [5.63, 7.49, 3.6], "Te83": [6.3, 6.21, 10.78], "Te84": [2.8, 2.44, 5.76], "Te85": [0.64, 3.61, 3.24], "Te86": [5.13, 3.34, 3.06], "Te87": [1.01, 10.26, 3.34], "Te88": [6.88, 1.57, 5.43], "Te89": [11.19, 6.9, 9.94], "Te90": [11.53, 1.53, 6.77], "Te91": [3.37, 3.54, 10.01], "Te92": [9.76, 4.54, 4.77], "Te93": [4.47, 0.24, 8.17], "Te94": [7.79, 9.93, 5.64], "Te95": [7.96, 3.34, 9.02], "Te96": [9.04, 7.0, 7.18], "Te97": [11.92, 10.37, 0.14], "Te98": [2.41, 6.52, 4.06], "Te99": [9.42, 11.98, 8.54], "Te100": [8.15, 3.11, 1.05], "Te101": [4.36, 10.14, 0.96], "Te102": [11.28, 2.83, 10.88]}}, "gap_in_hse06_ev": 4.0, "gap_in_r2scan_ev": 3.18, "levels": [{"charges": "0/−1", "above_valence_edge_in_hse06_ev": 3.14, "below_conduction_edge_in_hse06_ev": 0.86, "above_valence_edge_in_r2scan_ev": 2.63}, {"charges": "−1/−2", "above_valence_edge_in_hse06_ev": 2.16, "below_conduction_edge_in_hse06_ev": 1.84, "above_valence_edge_in_r2scan_ev": 1.66}, {"charges": "0/−2", "above_valence_edge_in_hse06_ev": 2.65, "below_conduction_edge_in_hse06_ev": 1.35, "above_valence_edge_in_r2scan_ev": 2.15}], "vertical_levels": [{"from_charge": "−1", "to_charge": "0", "above_valence_edge_in_hse06_ev": 0.94, "below_conduction_edge_in_hse06_ev": 3.06}, {"from_charge": "−1", "to_charge": "−2", "above_valence_edge_in_hse06_ev": 3.53, "below_conduction_edge_in_hse06_ev": 0.47}, {"from_charge": "−2", "to_charge": "−1", "above_valence_edge_in_hse06_ev": 0.94, "below_conduction_edge_in_hse06_ev": 3.07}], "u_by_charge_in_hse06_ev": {"−1": -0.97}, "states_in_hse06": [{"charge": "0", "unpaired_electrons": 0, "lowest_of_the_charges_tried_at_fermi_levels": "below 2.65 eV", "unpaired_electrons_tried_in_either_method": [0], "starts": {"HSE06": 1, "r²SCAN": 4}, "largest_force_ev_per_angstrom": 0.021, "relaxed_positions_of_atoms_that_moved_over_0.15_angstrom": {"O51": [7.54, 6.69, 9.44]}}, {"charge": "−1", "unpaired_electrons": 1, "carriers": "bound", "correction_included_in_hse06_ev": 0.03, "atoms_with_most_spin": [{"atom": "Te70", "spin": 0.59, "bonds": "O at 1.92, O at 1.96, O at 2.04 Å"}, {"atom": "O67", "spin": 0.11, "bonds": "Te at 1.99, Te at 2.04 Å"}, {"atom": "O11", "spin": 0.1, "bonds": "Te at 1.96, Te at 1.98 Å"}], "other_minima": [{"uncorrected_energy_over_this_in_hse06_ev": 0.18, "unpaired_electrons": 1}, {"uncorrected_energy_over_this_in_hse06_ev": 0.41, "unpaired_electrons": 1}, {"uncorrected_energy_over_this_in_hse06_ev": 0.5, "unpaired_electrons": 1}], "unpaired_electrons_tried_in_either_method": [1], "starts": {"HSE06": 6, "r²SCAN": 17}, "largest_force_ev_per_angstrom": 0.03, "relaxed_positions_of_atoms_that_moved_over_0.15_angstrom": {"O1": [2.32, 4.41, 8.98], "O9": [0.47, 11.76, 7.79], "O11": [8.87, 5.08, 3.11], "O15": [9.29, 11.75, 6.66], "O16": [11.39, 5.1, 3.83], "O17": [0.83, 2.65, 8.02], "O18": [10.25, 1.97, 8.25], "O20": [1.71, 3.88, 5.05], "O22": [5.57, 8.1, -0.57], "O27": [9.4, 2.57, 10.83], "O44": [8.56, 5.22, 0.57], "O47": [9.81, 6.36, 5.44], "O48": [11.05, 3.99, 6.38], "O61": [7.43, 11.5, 4.49], "O62": [8.54, 2.12, 4.78], "O67": [7.79, 7.62, 0.7], "Te70": [9.1, 6.56, 1.84], "Te83": [6.46, 6.32, 10.78], "Te90": [11.53, 1.71, 6.8], "Te91": [3.45, 3.52, 10.14]}}, {"charge": "−2", "unpaired_electrons": 0, "carriers": "bound", "lowest_of_the_charges_tried_at_fermi_levels": "above 2.65 eV", "correction_included_in_hse06_ev": 0.12, "trapped_pairs": [{"what": "a pair of electrons", "mainly_on": [{"atom": "Te75", "share": 0.63, "bonds": "O at 1.99, O at 2.09, O at 2.30 Å"}]}], "unpaired_electrons_tried_in_either_method": [0], "starts": {"HSE06": 1, "r²SCAN": 40}, "largest_force_ev_per_angstrom": 0.035, "relaxed_positions_of_atoms_that_moved_over_0.15_angstrom": {"O2": [6.66, 3.82, 2.19], "O6": [5.68, 5.98, 4.79], "O7": [7.65, 10.72, 8.93], "O11": [8.83, 6.12, 3.3], "O12": [6.91, 3.27, 10.93], "O13": [3.92, 6.5, 2.92], "O15": [9.12, 11.88, 6.8], "O21": [9.99, 8.91, 6.45], "O22": [5.7, 7.74, -0.32], "O23": [9.07, 9.64, 4.06], "O24": [7.57, 1.65, 8.83], "O28": [6.14, 3.77, 8.27], "O32": [7.74, 5.06, 6.47], "O35": [6.22, 9.41, 4.4], "O43": [4.16, 8.15, 4.88], "O44": [8.88, 5.0, 0.76], "O45": [7.82, 7.73, 5.4], "O47": [9.96, 6.2, 5.88], "O49": [5.94, 3.47, 5.33], "O51": [7.3, 5.74, 9.84], "O54": [6.04, 1.64, 3.69], "O55": [6.35, 6.84, 7.38], "O57": [2.81, 7.71, 10.33], "O60": [1.45, 7.88, 3.2], "O62": [8.53, 2.21, 4.81], "O65": [7.18, 1.22, 0.86], "O67": [8.13, 7.47, 0.92], "Te69": [5.74, 5.12, 6.55], "Te70": [9.59, 6.44, 1.69], "Te75": [4.28, 7.46, 9.01], "Te78": [7.67, 11.45, 1.67], "Te83": [6.5, 6.07, 11.47], "Te86": [5.13, 3.27, 3.25], "Te94": [7.82, 9.86, 5.45], "Te95": [7.73, 3.6, 9.22], "Te96": [8.32, 6.87, 6.95], "Te99": [9.21, 12.18, 8.59], "Te100": [8.16, 2.95, 1.21]}}]}